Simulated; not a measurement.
{"step": "MoCp2Cl2* → Mo(cyclo[CCHCHCHCH])CpCl2* + H*", "covered_by": "CO*, 16 in the cell, or 9.1 a nm²", "abbreviations": {"Cp": "cyclopentadienyl, C5H5"}, "face": "Mo(110)", "about": "Part of a network of reactions for the thermal atomic layer deposition of Mo on itself. The slab was cut from the crystal at rev-vdW-DF2's lattice (a = 3.149 Å), and is 6.7 Å thick, with its lowest 50% of atoms held. In rev-vdW-DF2's tests of this slab with Cl, CO and an adatom, a finer k-mesh than the energies' moved an energy of adsorption by up to 0.03 eV (1.5%), a wider cell (where the site was the same) by 0.02 eV (0.8%), and more held layers by 0.02 eV (0.9%), where the percentages are of those energies' mean size. ", "method": "Plane-wave PAW DFT in our DFT code. rev-vdW-DF2 made the structures and vibrations, from starts that learned potentials proposed, and r²SCAN+rVV10, optB88-vdW and RPBE are single points on those structures. optB88-vdW is close kin to rev-vdW-DF2, so their agreement shows little. RPBE has no dispersion, so it binds large fragments too weakly, to the slab and to each other. A star marks what is adsorbed. Energies are electronic, with no zero-point energy unless they say so. PET-MAD ran with D3 dispersion. The slab is Mo100, with its lowest 50 atoms held, in a cell of 1.75 nm² by 27.5 Å, with a dipole correction. Its k-mesh is 2×2 shifted for structures and 3×3 for energies, which are extrapolated from a Gaussian smearing of 0.2 eV. Each energy had a search for lower electronic states. rev-vdW-DF2's also tested for a magnet, and the other methods have spin only where it found one. In a bond or a structure the slab's atoms are marked (s) and the layer's (l), and z is from the slab's highest atom under the layer alone. Atoms count as bonded within 1.22 times the sum of their covalent radii plus 0.1 Å, and hollows of different stacking aren't told apart. Wavenumbers are with the slab held still, so by the reduced mass the stretch of a bond to one of its atoms is too low, by up to about half where that atom is much the lighter. The layer is held still too, so the stretch of a heavy atom's bond to one of its light atoms can be several times too low. The layer's copies are spectators, and whatever the equation names is added to them. Every structure has that same count, which stay whole on the slab but are arranged anew, and its energy is taken against the layer alone, as its own search arranged it, which needn't be the lowest way. What is added can squeeze the spectators into the rest of a small cell, which can cost more than on a wide face at this coverage. Only a metal atom that is added, bare or in a complex, may bond to spectators, and not if one of its ligands is their like. Any other bond to one counts as another species, and so as another step. Whether such a layer would form, or last at a process's temperature, isn't tested here. Each reactant and product is at its lowest found, in a cell of its own with the whole layer. But MoCp2Cl2* was sought by landing the free molecule, so a lower form may lie behind a barrier. A path may pass through such a form, and the values still count from the given one.", "the_layer_alone_in_rev-vdW-DF2": {"copies_by_their_bonds": {"C to 1 Mo": 5, "C to 3 Mo": 4, "C to 2 Mo": 3, "C to 2 Mo; O to 1 Mo": 2, "C to 3 Mo; O to 1 Mo": 1, "C to 4 Mo; O to 2 Mo": 1}}, "search": "The learned potential PET-MAD began 18 scans and 40 guesses with the bonds half made, tried tops in 112 further arrangements of the spectators, and refined the lowest. Another search began from a low pose of MoCp2Cl2* that DFT had relaxed. DFT tried only the lowest few paths, and a lower one may exist. Moves between sites, of the spectators too, are taken to be faster than the step.", "known_errors": ["Against 15 barriers of small molecules on Ru, Rh, Ir and NiAl, derived from measurements (three are those of functionals that match molecular beams, one of them RPBE), the mean absolute error was 0.41 eV (46% of the mean size) in rev-vdW-DF2, 0.50 (55%) in r²SCAN+rVV10, 0.35 (39%) in optB88-vdW and 0.16 (18%) in RPBE. On average rev-vdW-DF2 put the 7 from the gas 0.56 eV (77%) too low, the 5 splittings on the surface 0.29 eV (31%) too low and the 3 recombinations 0.28 eV (22%) too high. In rev-vdW-DF2, 29 differences between them of over 0.2 eV (0.87 on average) were 58% off, and 86% had the right sign. So rev-vdW-DF2 missed our pass mark (0.2 eV and 25%, with differences under 50% off and 85% right in sign). RPBE met it. Trends between faces are barely tested. No measured case had a halogen, a precursor or a large ligand, or was on Mo or a silicide.", "In all 26 whole reactions that were checked against tabulated enthalpies (of metal halides, carbonyls and RuO₄), all four methods put the way from the gaseous precursor to the film too far uphill, by a mean 1.6 to 1.9 eV a molecule (47% to 57% of the mean size). Their spread doesn't show this error, and how it's shared among the steps is unknown.", "That check is of clean faces. Among spectators only two values were checked, water's binding among O on Ru and CO's barrier to burning among O on Rh (with 0.44 of a layer, against the measured 0.5), and the mean absolute error was 0.18 eV (20% of the mean size) in rev-vdW-DF2, 0.33 (37%) in r²SCAN+rVV10, 0.18 (21%) in optB88-vdW and 0.27 (30%) in RPBE. These are too few for a pass.", "A lower arrangement may exist. A fragment that is no step's reactant has seldom had such a start.", "Of 161 random states and tops on covered faces, a search twice as long from another seed found one lower by over 0.1 eV for 29 (18%), by 1.12 eV at most, and only a higher one for 25. It found one for 1 of the 2 that had none.", "In 14 random cases with no spin in the narrower cells, VASP's r²SCAN+rVV10 gave the saddles' heights over their two ends within 0.008 eV of this program's on average (1.0% of their mean size), and 0.04 eV at worst."], "outcome": "The top is a saddle that was converged on DFT's forces, with a negative curvature along its mode. DFT relaxations from its two sides gave the structures before and after it. Those could stop at 0.05 eV/Å, so either may be a shelf and no true minimum.", "top_above_the_reactants_eV": {"covered": {"rev-vdW-DF2": 0.39, "r²SCAN+rVV10": 0.4, "optB88-vdW": 0.49, "RPBE": 0.83, "range": "0.44 eV, 83% of their mean size (0.10 eV without RPBE)"}, "clean": {"rev-vdW-DF2": 0.02, "r²SCAN+rVV10": 0.02, "optB88-vdW": 0.03, "RPBE": 0.03}}, "top_above_the_free_molecule_eV": {"covered": {"rev-vdW-DF2": -2.27, "r²SCAN+rVV10": -2.58, "optB88-vdW": -2.38, "RPBE": 0.83, "range": "3.41 eV, 169% of their mean size (0.31 eV without RPBE)", "signs": "differ, but only by RPBE's"}, "clean": {"rev-vdW-DF2": -3.26, "r²SCAN+rVV10": -3.59, "optB88-vdW": -3.06, "RPBE": -0.89}}, "rise_of_the_top_from_the_clean_face_eV": {"rev-vdW-DF2": 0.99, "r²SCAN+rVV10": 1.01, "optB88-vdW": 0.68, "RPBE": 1.73, "range": "1.05 eV, 95% of their mean size (0.33 eV without RPBE)", "signs": "agree"}, "rates": {"about": "By transition-state theory, at kT/h over the highest in free energy of the top and the two sides, with no tunnelling, diffusion or count of equivalent paths. Where two fragments meet, a constant is per site, and is to be multiplied by both coverages. The adsorbate's atoms vibrate harmonically on a rigid slab, with imaginary modes and those under 50 cm⁻¹ raised to that, which understates the entropy of what is loosely bound. They leave out the layer's own vibrations and the entropy of its arrangements. The products apart have no energy here, so no rise to them is counted.", "°C": [200, 300, 400], "forward": {"rev-vdW-DF2_zero_point_change_to_the_top_eV": -0.09, "rev-vdW-DF2_prefactor_over_the_top_at_300_°C_per_s": "6.5e+11", "log10_rate_constant_per_s": {"rev-vdW-DF2": [8.6, 9.2, 9.6], "r²SCAN+rVV10": [8.6, 9.2, 9.6], "optB88-vdW": [7.6, 8.4, 8.9], "RPBE": [4.0, 5.4, 6.3], "range": [4.6, 3.8, 3.3], "range_without_RPBE": [1.0, 0.8, 0.7]}}, "from_the_gas": {"about": "Of an ideal gas that is trapped at every collision, and then either leaves or takes this step, on 15 sites a nm². It assumes a free way to where the path begins, which may be a ready hole in the layer, so the real chance may be orders of magnitude lower.", "collisions_per_site_and_s_at_10_Pa": [4700.0, 4300.0, 3900.0], "log10_chance_per_collision_if_the_way_in_is_free": {"rev-vdW-DF2": [0.0, 0.0, 0.0], "r²SCAN+rVV10": [0.0, 0.0, 0.0], "optB88-vdW": [0.0, 0.0, 0.0], "RPBE": [-15.3, -13.7, -12.6], "range": [15.3, 13.7, 12.6], "range_without_RPBE": [0.0, 0.0, 0.0]}}}, "in_rev-vdW-DF2": {"apart": {"MoCp2Cl2*": "Cl to 1 Mo (×2)"}, "along_the_path": {"before": {"eV_against_the_top_on_the_structures_mesh": -0.39, "parting_C10–H11_Å": 1.1, "bonded": "Cl to 1 Mo (×2)"}, "top": {"eV_against_the_top_on_the_structures_mesh": 0.0, "parting_C10–H11_Å": 1.23, "bonded": "C to 1 Mo; H to 1 Mo; Cl to 1 Mo (×2)"}, "after": {"eV_against_the_top_on_the_structures_mesh": -0.8, "parting_C10–H11_Å": 2.33, "bonded": "C to 1 Mo; H to 3 Mo; Cl to 1 Mo (×2)"}}, "at_the_top": {"bonds_to_the_slab_Å": {"C10–Mo(s)": [2.53], "H11–Mo(s)": [1.87], "Cl22–Mo(s)": [2.44], "Cl23–Mo(s)": [2.44]}, "own_bonds_Å": {"Mo1–C2": 2.27, "Mo1–C4": 2.33, "C2–C4": 1.41, "Mo1–C6": 2.36, "C4–C6": 1.43, "Mo1–C8": 2.34, "C6–C8": 1.4, "Mo1–C10": 2.28, "C2–C10": 1.46, "C8–C10": 1.45, "C10–H11": 1.23, "Mo1–C12": 2.29, "Mo1–C14": 2.41, "C12–C14": 1.43, "Mo1–C16": 2.41, "C14–C16": 1.41, "Mo1–C18": 2.3, "C16–C18": 1.43, "Mo1–C20": 2.25, "C12–C20": 1.44, "C18–C20": 1.44, "Mo1–Cl22": 2.48, "Mo1–Cl23": 2.48}, "bader_charge_e": 0.08, "bader_charges_e": {"Mo1": 1.44, "C2": -0.12, "C4": -0.09, "C6": -0.09, "C8": -0.08, "C10": -0.3, "C12": -0.14, "C14": -0.08, "C16": -0.08, "C18": -0.14, "C20": -0.12, "Cl22": -0.53, "Cl23": -0.53}, "work_function_eV": {"the_layer_alone": 6.41, "with_it": 4.63}, "wavenumbers_cm-1": "113i 51 60 83 99 100 111 123 149 177 195 231 235 278 284 319 333 341 361 367 395 546 572 582 588 625 712 804 811 823 825 826 843 853 896 909 921 935 945 968 991 1006 1048 1052 1058 1064 1085 1108 1169 1249 1275 1311 1344 1354 1391 1410 1412 1420 1425 1617 3130 3143 3144 3146 3153 3156 3158 3166 3186", "to_the_nearest_spectators_Å": ["H9–O(l) 2.06", "H3–O(l) 2.12", "H9–O(l) 2.60"], "structure_Å": "Mo1 0.00 0.00 3.85; C2 -2.22 0.03 3.39; H3 -2.80 -0.86 3.16; C4 -2.09 0.63 4.66; H5 -2.51 0.23 5.58; C6 -1.33 1.83 4.52; H7 -1.03 2.51 5.32; C8 -1.01 2.00 3.16; H9 -0.43 2.82 2.76; C10 -1.54 0.88 2.41; H11 -2.27 0.95 1.43; C12 1.43 0.45 5.59; H13 1.81 1.45 5.79; C14 2.10 -0.58 4.87; H15 3.05 -0.48 4.35; C16 1.31 -1.75 4.88; H17 1.55 -2.68 4.38; C18 0.11 -1.48 5.61; H19 -0.69 -2.19 5.81; C20 0.21 -0.13 6.09; H21 -0.49 0.36 6.76; Cl22 1.74 0.88 2.32; Cl23 -0.16 -1.94 2.31; Mo(s) -1.20 0.85 -0.09; Mo(s) 1.50 0.95 -0.10; Mo(s) -0.31 -1.64 -0.11; O(l) 0.98 4.14 2.03; O(l) -3.77 -2.59 2.42; O(l) -1.71 5.07 2.56"}}, "notes": ["MoCp2Cl2* is bound differently on the clean face (Mo to 1 Mo; C to 2 Mo (×2); C to 1 Mo (×3); H to 1 Mo; Cl to 2 Mo; Cl to 1 Mo), so the two faces' values are of unlike states.", "The two faces' tops are bound in unlike ways, so their difference includes a change of path."], "doubts": ["The barrier to getting through the layer from the gas has no estimate here, and may be what limits this step.", "Some of these results are doubtful; see the notes after them."], "notes_on_the_results": {"doubts": ["In rev-vdW-DF2 1 of 9 starts of MoCp2Cl2* didn't stay as they were. The lowest of those became MoH(cyclo[CCHCHCHCH])CpCl2*, 0.60 eV above the given state, which may be short-lived.", "In rev-vdW-DF2 1 of 5 starts of MoCp2Cl2* on the clean face didn't stay as they were. The lowest of those became Mo(cyclo[CCHCHCHCH])CpCl* + Cl* + H*, 3.15 eV below the given state, which may be short-lived.", "On PET-MAD 28 of 64 starts of MoCp2Cl2* on the clean face broke up, so it may split as it lands. Its state is only the lowest that stayed whole."]}, "run_times": ["a search for a fragment's layers with the learned potential PET-MAD (166 atoms): 9,360 s on 16 vCPUs (AMD EPYC).", "anneals by molecular dynamics, and relaxations with a learned potential, and not DFT (132 atoms): 78 s on one shared H100.", "relaxations with a learned potential, and not DFT (132 atoms): 2 s on one shared H100.", "rev-vdW-DF2 relaxation of a slab in our DFT code, 4 runs (132 atoms): 332 to 587 s each on 16 vCPUs (AMD EPYC, Intel Xeon).", "rev-vdW-DF2 single point on a slab in our DFT code, with a search for lower electronic states, 2 runs (132 atoms): 164 to 453 s each on 16 vCPUs (AMD EPYC, Intel Xeon).", "a search for a fragment's poses with the learned potential PET-MAD (123 atoms): 696 s on 16 vCPUs (AMD EPYC).", "a search for a step's saddles with the learned potential PET-MAD, 3 runs (123 to 155 atoms): 2,118 to 5,009 s each on 16 vCPUs (AMD EPYC, Intel Xeon).", "a search for a fragment's poses among spectators with the learned potential PET-MAD (155 atoms): 1,063 s on 16 vCPUs (Intel Xeon).", "rev-vdW-DF2 search for a saddle and its ends in our DFT code, with the learned potential PET-MAD choosing the steps, 2 runs (155 atoms): 4,468 to 8,748 s each on 16 vCPUs (AMD EPYC, Intel Xeon).", "a run of our DFT code that needed more memory, 2 runs (132 to 155 atoms): 203 to 252 s each on 16 vCPUs (AMD EPYC).", "rev-vdW-DF2 single point on a slab in our DFT code, with a search for lower electronic states, 2 runs (132 to 155 atoms): 418 to 1,333 s each on 32 vCPUs (Intel Xeon).", "r²SCAN+rVV10 single point on a slab in our DFT code, with a search for lower electronic states, 2 runs (132 to 155 atoms): 353 to 375 s each on 16 vCPUs (AMD EPYC).", "optB88-vdW single point on a slab in our DFT code, with a search for lower electronic states, 2 runs (132 to 155 atoms): 203 to 223 s each on 16 vCPUs (AMD EPYC, Intel Xeon).", "RPBE single point on a slab in our DFT code, with a search for lower electronic states, 2 runs (132 to 155 atoms): 192 to 350 s each on 16 vCPUs (AMD EPYC, Intel Xeon).", "rev-vdW-DF2 force constants of an adsorbate by finite differences in our DFT code, 4 runs (155 atoms): 1,502 to 1,895 s each on 16 vCPUs (AMD EPYC, Intel Xeon)."]}